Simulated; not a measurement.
{"defect": "interstitial H", "place": "2.1 Å into the amorphous SiO₂ from interface 1, GaN(1-100) under SiO₂", "stack": "SiO₂ on GaN(1-100)", "series": ["interstitial H in a stack of SiO₂ on GaN(1-100), by its depth at interface 1, GaN(1-100) under SiO₂"], "model": "The clean cell has 269 atoms and is 12.7 × 10.4 Å in the plane. It repeats 13 Å of GaN and 12 Å of amorphous SiO₂, with no vacuum. In the plane the GaN has r²SCAN's lattice constant (a = 3.184 Å). The film is one small, fully bonded network of about 2.2 g/cm³, which stands in for the glass. Each face has seven Ga–O and seven N–Si bonds to the film. The cell is one of 48 networks that were annealed by switching bonds under a model of springs, with four H atoms on chosen sorts of site. The learned potential PET-MAD relaxed the lowest, and r²SCAN chose among eight for a low energy, a clean gap, a small field in the channel and a usual density. The cell was aged until 47 anneals and pushes with PET-MAD proposed nothing that r²SCAN put 0.01 eV lower. r²SCAN then relaxed its atoms and its period. A real interface has many local structures, and this is only one.", "method": "Plane-wave PAW DFT in our DFT code, with waves that fade out about a cutoff of 510 eV and end at 561, the one k-point (¼, ¼, ¼) and 0.01 eV of Gaussian smearing. The meta-GGA r²SCAN and the screened hybrid HSE06 each relaxed all the atoms, at a fixed lattice. The learned potential PET-MAD, which knows no charge, relaxed 74 starts near this site and proposed 26 forms. Rough neutral single points, and then the relaxed states' orbitals, suggested which charges could be stable with the Fermi level between about -0.9 and 4.8 eV on HSE06's scale below. No charge past ±4 was tried, nor past ±2 in a cell that differs from the clean one only by an O atom or an added H. r²SCAN relaxed the likeliest forms, and some that were built by rule, with the charge +1, 0 or −1. In each charge that it held, it also relaxed any new form among the lowest two that another learned potential found from those forms and 32 or more distortions. That search had two rounds, whose starts and forms are counted together, repeats included. The second had more and other distortions, and handed up to twice as many forms to r²SCAN. HSE06 relaxed the lowest of them and further starts, with the charge +1, 0 or −1. Each charge's lowest state was then solved again, in every functional, with a free spin and a search for lower electronic states. A charge counts only if it stays at the defect. Its periodic images are removed by this study's own solution of Komsa and Pasquarello's model, with a Gaussian charge and a fitted dipole between layers of calculated permittivity, lined up at the far atoms. As a check, HSE06 relaxed each state again in a cell of twice the area, without that search. A layer's band edges are calculated apart, in the same functional on a k-mesh, and lined up by the potential at its inner atoms. They are the bulk material's, and lack a thin layer's confinement, though a monolayer's are those of the lone sheet. A crystal's have r²SCAN's shift from spin–orbit coupling, which nothing else has, and a glass's lie in the tails of its bands. No energy has vibrations or temperature.", "known_errors": "Against 10 measured levels of dangling bonds at Si and SiC under SiO₂, HSE06 was 0.58 eV off on average (28% of the gap). That failed our check, as it did no better between like cases than predicting no change. On Si its +1/0 levels were on average 0.31 eV too low (28%), and its 0/−1 levels 0.13 eV too high (12%). On SiC those of a C adatom over a second-layer C, which may not be the measured centre, were 2.01 eV too high (62%). On the hollow site, which was tried afterwards, its +1/0 level was 0.43 eV too low (13%), and its 0/−1 level 0.92 eV too high (28%). Against 46 measured levels of main-group defects in bulk crystals, placed in the middle of such stacks' channels, HSE06 gave a value for 43, and was 0.13 eV off on average (7% of the gap). That missed our marks, but beat predicting no change between like cases. Against 24 measured levels of transition metals placed likewise, HSE06 was 0.18 eV off on average (13% of the gap). That passed our check. Against 9 measured levels in insulators, which are less surely assigned, HSE06 gave a value for 7, and was 0.54 eV off on average (8% of the insulator's calculated gap), mostly too low. That missed our marks, but beat predicting no change between like cases. Against 36 measured valence offsets at insulators, HSE06 was 0.73 eV off on average (36% of their size), mostly too low. That missed our marks, but beat predicting no change between like cases. HSE06's isotropic hyperfine couplings were a median of 22% from 9 measured ones. That missed our marks, but beat predicting no change between like cases. A 4×4 k-mesh moved r²SCAN's formation energies of seven defects by up to 0.03 eV (about 1%) in a stack on Si that is 12 Å wide, and a Si vacancy's by 0.18 eV (about 5%) in one of 11 Å. The search for forms had one round unless the method says two, and it can miss a lower one, above all in a glass. After one round, a harder search put some charge over 0.1 eV lower in r²SCAN in 18 of 70 random defects, by 0.55 eV on average (19% of those formation energies) and up to 1.3. After two, a third round did so in 8 of 50 others, by 0.47 eV on average (23% of those formation energies) and up to 1.0. A state with fewer than two unpaired electrons had our DFT code's light search for lower electronic states, and its standard one lowered none of 180 such states. In 139 defects, VASP's r²SCAN levels on the same structures differed by 0.02 eV on average (0.8% of the first layer's HSE06 gap).", "notes": ["In HSE06's charge 0 the H is no atom or hydride, but still a proton on an anion, and each electron beyond charge +1 lies on the stack's own atoms beside it.", "The defect may have further levels in its own layer's wider gap, since a charge whose orbital lies in the bands of GaN can't be kept on it here.", "In charge −1 it lies 1.0 Å into the amorphous SiO₂ from interface 1, GaN(1-100) under SiO₂.", "At a level outside the gap of GaN, one of the two charges would in time give its carrier to those bands. It stays at the defect here, since this thin cell's gap is wider or its own atoms hold it."], "conventions": "Edges, levels and orbitals count from each functional's own valence edge of GaN, where that layer comes nearest to the defect. A formation energy has the Fermi level there, and exchanges atoms with H₂ molecules. Atoms keep their numbers in the clean stack. The near atoms' places count from the defect's centre, with z across the layers. Each is at its periodic image nearest that, so a bond may cross the cell's edge. An IAO charge is an atom's charge in our DFT code's intrinsic atomic orbitals. A distortion includes any shift of whole layers against each other, which so small a cell can exaggerate.", "band_edges_eV": {"HSE06": {"GaN": {"valence": 0.0, "conduction": 3.21}, "amorphous SiO₂": {"valence": -0.96, "conduction": 6.51}}, "HISS": {"GaN": {"valence": 0.0, "conduction": 4.06}, "amorphous SiO₂": {"valence": -1.22, "conduction": 7.33}}, "TASK": {"GaN": {"valence": 0.0, "conduction": 3.11}, "amorphous SiO₂": {"valence": -0.81, "conduction": 7.69}}, "r²SCAN": {"GaN": {"valence": 0.0, "conduction": 2.36}, "amorphous SiO₂": {"valence": -0.68, "conduction": 5.68}}, "G₀W₀ from HSE06, in the bulk crystal, on HSE06's scale, with no like correction to the defect's levels": {"known_error": "G₀W₀'s edges aren't shown to be better than the hybrids'. It has no vertex terms or vibrations, its gap of Si is 1.41 eV, or 26% over the 1.12 measured at room temperature, and a start from r²SCAN made seven crystals' gaps 6 to 15% narrower.", "GaN": {"valence": -0.8, "conduction": 3.11}}}, "lowest held charges as the Fermi level rises through the gap of GaN": {"HSE06": ["+1"], "HISS": ["+1", "−1"], "TASK": ["+1", "−1"], "r²SCAN": ["+1"]}, "charge_transition_levels": [{"charges": "+1/0", "eV": {"HSE06": 3.54, "HISS": 3.95, "TASK": 3.06, "r²SCAN": 2.87}, "against GaN": {"over the conduction edge": ["HSE06", "r²SCAN"], "in the gap": ["HISS", "TASK"]}, "in_HSE06": {"both_charges_can_be_the_lowest": false, "mass_weighted_distortion_angstrom_root_u": 10.9, "note": "The two charges differ in their bonds, so the distortion and any relaxation energy include that rebonding, which may have a barrier.", "from the edges of GaN, eV": {"over_valence": 3.54, "under_conduction": -0.33}, "from the edges of amorphous SiO₂, eV": {"over_valence": 4.5, "under_conduction": 2.97}, "at the fixed atoms of charge 0": {"vertical_level_eV": 2.04, "relaxation_energy_eV": 1.5}, "eV in a cell of twice the area": 3.58}}, {"charges": "+1/−1", "eV": {"HSE06": 3.46, "HISS": 3.86, "TASK": 2.92, "r²SCAN": 2.82}, "against GaN": {"over the conduction edge": ["HSE06", "r²SCAN"], "in the gap": ["HISS", "TASK"]}, "in_HSE06": {"both_charges_can_be_the_lowest": true, "mass_weighted_distortion_angstrom_root_u": 10.8, "note": "The two charges differ in their bonds, so the distortion and any relaxation energy include that rebonding, which may have a barrier.", "from the edges of GaN, eV": {"over_valence": 3.46, "under_conduction": -0.25}, "from the edges of amorphous SiO₂, eV": {"over_valence": 4.42, "under_conduction": 3.05}, "eV in a cell of twice the area": 3.46}}, {"charges": "0/−1", "eV": {"HSE06": 3.37, "HISS": 3.77, "TASK": 2.78, "r²SCAN": 2.77}, "against GaN": {"over the conduction edge": ["HSE06", "r²SCAN"], "in the gap": ["HISS", "TASK"]}, "in_HSE06": {"both_charges_can_be_the_lowest": false, "mass_weighted_distortion_angstrom_root_u": 16.6, "note": "The two charges differ in their bonds, so the distortion and any relaxation energy include that rebonding, which may have a barrier.", "from the edges of GaN, eV": {"over_valence": 3.37, "under_conduction": -0.16}, "from the edges of amorphous SiO₂, eV": {"over_valence": 4.33, "under_conduction": 3.14}, "at the fixed atoms of charge −1": {"vertical_level_eV": 0.48, "relaxation_energy_eV": 2.9}, "eV in a cell of twice the area": 3.34}}], "U = E(q+1) + E(q−1) − 2E(q), in eV, by q": {"0": {"HSE06": -0.17, "HISS": -0.18, "TASK": -0.28, "r²SCAN": -0.1}}, "charge_states": [{"charge": "+1", "formation_energy_eV": {"HSE06": -2.39, "HISS": -2.79, "r²SCAN": -1.74}, "in_HSE06": {"net_spin_moment_mu_B": 0, "atoms": [{"atom": "H270", "bonds_angstrom": {"O227": 1.01}, "iao_charge": 0.39}], "new_bonds_angstrom": {"O227–H270": 1.01}, "largest_move_of_a_host_atom_angstrom": {"within 5 Å": 0.42, "beyond": 0.22}, "included_correction_for_periodic_images_eV": 0.15, "near_atoms_angstrom": {"O208": [0.2, 1.43, -0.63], "O227": [-0.53, -1.34, -0.88], "H270": [0.45, -1.55, -0.98], "Si167": [-0.9, -1.65, 0.77], "O211": [-0.83, -0.46, 1.81], "Si189": [-1.18, 1.88, -1.31], "Si183": [1.75, 1.79, -1.05], "O212": [2.49, 1.11, 0.2], "O252": [-2.55, 1.25, -0.69], "O228": [1.08, 0.98, 2.6], "O243": [0.18, -2.74, 1.23], "O266": [1.97, -1.94, -1.33], "Ga159": [-1.04, -0.83, -2.87], "Si194": [-0.26, 0.27, 3.15], "N160": [-1.07, 1.11, -2.92], "Si185": [2.44, 1.3, 1.82], "O234": [-2.36, -2.25, 0.73]}}, "change of HSE06's formation energy in a cell of twice the area, eV": 0.01, "higher_forms_without_the_electronic_search": {"r²SCAN": [{"eV_higher": 0.1, "net_spin_moment_mu_B": 0, "new_bonds_angstrom": {"O266–H270": 1.0}}, {"eV_higher": 0.19, "net_spin_moment_mu_B": 0, "new_bonds_angstrom": {"O227–H270": 1.0}}, {"eV_higher": 1.41, "net_spin_moment_mu_B": 0, "new_bonds_angstrom": {"N148–H270": 1.03}, "broken_bonds_angstrom": {"Ga143–N148": 3.04}}, {"eV_higher": 1.5, "net_spin_moment_mu_B": 0, "new_bonds_angstrom": {"N160–H270": 1.01}, "broken_bonds_angstrom": {"Ga159–N160": 3.05}}, {"eV_higher": 1.86, "net_spin_moment_mu_B": 0, "new_bonds_angstrom": {"N148–H270": 1.03}, "broken_bonds_angstrom": {"Ga131–N148": 2.92}}]}}, {"charge": "0", "formation_energy_eV": {"HSE06": 1.15, "HISS": 1.16, "r²SCAN": 1.13}, "in_HSE06": {"net_spin_moment_mu_B": 1, "atoms": [{"atom": "H270", "bonds_angstrom": {"O227": 0.965}, "iao_charge": 0.39}, {"atom": "Ga159", "bonds_angstrom": {"N136": 2.009, "N142": 2.015, "N160": 2.067}, "bond_angles_degrees": [104.2, 105.4, 105.8], "iao_charge": 0.61, "iao_charge_in_the_clean_stack": 0.97}, {"atom": "O227", "bonds_angstrom": {"H270": 0.965, "Si167": 1.602}, "bond_angles_degrees": [121.9], "iao_charge": -0.83, "iao_charge_in_the_clean_stack": -0.87}], "new_bonds_angstrom": {"O227–H270": 0.97}, "broken_bonds_angstrom": {"Ga159–O227": 2.82}, "largest_move_of_a_host_atom_angstrom": {"within 5 Å": 1.14, "beyond": 0.75}, "hirshfeld_spins": {"Ga159": 0.5, "N136": 0.09}, "hyperfine_couplings_MHz": [{"atom": "Ga159", "isotope": "Ga-69", "isotropic": 4461.8, "principal_values": [4372.2, 4376.1, 4637.2]}, {"atom": "Ga125", "isotope": "Ga-69", "isotropic": 105.7, "principal_values": [101.1, 101.2, 114.7]}, {"atom": "O227", "isotope": "O-17", "isotropic": -76.4, "principal_values": [-87.8, -70.7, -70.7]}, {"atom": "N136", "isotope": "N-14", "isotropic": 48.3, "principal_values": [44.2, 44.3, 56.2]}], "localised_orbitals": [{"eV": 2.51, "spin": "up", "filling": 1.0, "share_on_the_near_atoms": 0.63, "largest_shares": {"Ga159": 0.46, "N136": 0.1, "N142": 0.08, "O227": 0.07}}], "included_correction_for_periodic_images_eV": 0.0, "near_atoms_angstrom": {"H270": [0.0, 0.0, 0.0], "O227": [-0.37, -0.89, -0.08], "O208": [0.16, 1.56, -0.67], "Si167": [-0.65, -1.8, 1.21], "Si189": [-1.24, 1.94, -1.39], "O228": [0.87, 0.73, 2.44], "O212": [2.42, 1.23, 0.22], "Si183": [1.73, 1.88, -1.08], "O211": [-1.07, -0.99, 2.52], "O252": [-2.6, 1.33, -0.72], "Ga159": [-1.1, -0.88, -2.81], "O266": [2.18, -1.87, -1.35], "Si185": [2.29, 1.22, 1.84], "O243": [0.64, -2.69, 1.59], "N160": [-1.1, 1.18, -2.97], "Si194": [-0.31, 0.14, 3.39], "O234": [-1.83, -2.77, 0.75], "N142": [0.53, -1.47, -3.84], "N136": [-2.67, -1.51, -3.89]}}, "change of HSE06's formation energy in a cell of twice the area, eV": 0.05, "higher_forms_without_the_electronic_search": {"r²SCAN": [{"eV_higher": 0.29, "net_spin_moment_mu_B": 1, "new_bonds_angstrom": {"H161–H270": 0.74}, "broken_bonds_angstrom": {"Ga149–H161": 3.05}}, {"eV_higher": 1.23, "net_spin_moment_mu_B": 1}, {"eV_higher": 1.46, "net_spin_moment_mu_B": 1}]}}, {"charge": "−1", "formation_energy_eV": {"HSE06": 4.53, "HISS": 4.93, "r²SCAN": 3.9}, "in_HSE06": {"net_spin_moment_mu_B": 0, "atoms": [{"atom": "H270", "bonds_angstrom": {"Ga131": 1.581}, "iao_charge": -0.16}, {"atom": "N119", "bonds_angstrom": {"Ga105": 1.87, "Ga99": 1.875, "Ga117": 1.875}, "bond_angles_degrees": [109.0, 110.3, 111.6], "iao_charge": -0.92, "iao_charge_in_the_clean_stack": -0.85}, {"atom": "Ga131", "bonds_angstrom": {"H270": 1.581, "N132": 1.976, "N155": 2.003, "N148": 2.022}, "bond_angles_degrees": [88.1, 96.5, 106.2, 111.9, 120.4, 123.8], "iao_charge": 0.68, "iao_charge_in_the_clean_stack": 0.88}], "new_bonds_angstrom": {"Ga131–H270": 1.58}, "broken_bonds_angstrom": {"N119–Ga131": 3.15}, "largest_move_of_a_host_atom_angstrom": {"within 5 Å": 0.93, "beyond": 0.09}, "localised_orbitals": [{"eV": 0.78, "spin": "both", "filling": 1.0, "share_on_the_near_atoms": 0.56, "largest_shares": {"H270": 0.22, "N119": 0.21, "O200": 0.07, "N155": 0.06}}], "included_correction_for_periodic_images_eV": 0.07, "near_atoms_angstrom": {"O208": [0.1, 1.41, -0.54], "O227": [-0.94, -1.29, -0.97], "O211": [-0.77, -0.41, 1.7], "Si167": [-1.03, -1.57, 0.6], "Si189": [-1.21, 1.87, -1.32], "Si183": [1.63, 1.79, -0.98], "O212": [2.37, 1.12, 0.28], "O243": [0.0, -2.73, 1.07], "O252": [-2.59, 1.27, -0.68], "Ga159": [-1.03, -0.86, -2.76], "O228": [1.07, 1.02, 2.73], "Si194": [-0.29, 0.24, 3.09], "O266": [2.18, -1.94, -1.32], "N160": [-1.06, 1.12, -2.92], "Si185": [2.4, 1.32, 1.88], "N148": [2.04, 1.02, -2.56], "O234": [-2.48, -2.15, 0.98], "H270": [3.92, 2.35, -1.14], "Ga131": [3.84, 1.94, -2.67], "N155": [5.59, 1.0, -2.44], "N132": [3.74, 3.63, -3.69], "Ga117": [3.72, -0.82, -5.69], "N119": [3.73, 1.05, -5.69], "Ga99": [2.18, 1.68, -6.54], "Ga105": [5.28, 1.69, -6.54]}}, "change of HSE06's formation energy in a cell of twice the area, eV": 0.01, "higher_forms_without_the_electronic_search": {"r²SCAN": [{"eV_higher": 0.25, "net_spin_moment_mu_B": 0, "new_bonds_angstrom": {"Ga131–H270": 1.72, "Ga143–H270": 1.72}, "broken_bonds_angstrom": {"Ga131–N155": 2.52}}, {"eV_higher": 0.39, "net_spin_moment_mu_B": 0, "new_bonds_angstrom": {"Ga147–H270": 1.83, "Ga159–H270": 1.69}}, {"eV_higher": 0.74, "net_spin_moment_mu_B": 0, "new_bonds_angstrom": {"Ga131–Ga143": 2.66, "N148–H270": 1.03}, "broken_bonds_angstrom": {"Ga131–N148": 2.99, "Ga131–N155": 2.71}}, {"eV_higher": 0.87, "net_spin_moment_mu_B": 0, "new_bonds_angstrom": {"Ga141–H270": 1.62}}, {"eV_higher": 1.06, "net_spin_moment_mu_B": 0, "new_bonds_angstrom": {"Ga143–H270": 1.8, "Si183–H270": 1.55}}]}}], "agreement_of_the_functionals": {"formation_energies_of_one_sign": "3 of 3"}, "run_times": ["r²SCAN relaxation in our DFT code, 34 runs (269 to 270 atoms): 61 to 1,090 s each on 16 vCPUs (AMD EPYC, AMD EPYC 9R45, Intel Xeon, Intel Xeon 6975P-C).", "search of the defect's forms with the learned potential PET-MAD, 2 runs (270 atoms): 406 to 425 s each on 16 vCPUs (AMD EPYC).", "r²SCAN single point with a search for lower states in our DFT code, 6 runs (269 to 270 atoms): 144 to 499 s each on 16 vCPUs (AMD EPYC, Intel Xeon, Intel Xeon 6975P-C).", "r²SCAN rough single points on the proposed forms in our DFT code, 5 runs (270 atoms): 51 to 262 s each on 16 vCPUs (AMD EPYC, AMD EPYC 9755, Intel Xeon 6975P-C).", "relaxations with a learned potential, and not DFT, 6 runs (270 atoms): 5 to 18 s each on one shared H100.", "HSE06 relaxation in our DFT code, 3 runs (269 to 270 atoms): 344 to 516 s each on 16 vCPUs (AMD EPYC, Intel Xeon 6975P-C).", "HSE06 single point with a search for lower states in our DFT code (269 atoms): 43 s on one H200.", "HSE06 relaxation in our DFT code (270 atoms): 793 s on 32 vCPUs (AMD EPYC 9755).", "HSE06 single point with a search for lower states in our DFT code, 5 runs (270 atoms): 708 to 1,858 s each on 32 vCPUs (AMD EPYC, Intel Xeon).", "HISS single point with a search for lower states in our DFT code, 3 runs (270 atoms): 811 to 2,487 s each on 32 vCPUs (AMD EPYC, Intel Xeon).", "HISS single point with a search for lower states in our DFT code (269 atoms): 66 s on one H200.", "TASK single point with a search for lower states in our DFT code, 4 runs (269 to 270 atoms): 142 to 447 s each on 16 vCPUs (AMD EPYC, Intel Xeon).", "HSE06 relaxation in our DFT code (538 atoms): 42 s on one H200.", "HSE06 relaxation in our DFT code, 3 runs (539 atoms): 43 to 108 s each on one H100."]}